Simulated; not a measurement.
{"formula": "YSc3Mg3", "space_group": "P6_3/m", "property": "Bader charges", "method": {"name": "r²SCAN, with Bader's analysis of the density", "program": "our DFT code", "known_error": "In our tests on over 100 crystals, our DFT code's and VASP's mean charges of an element differed by 0.01 e in the median, and by about 0.3 e at most, in perchlorates, where our DFT code's match a calculation with all the electrons."}, "notes": ["A Bader charge is not an oxidation state: in a salt it's usually smaller, and in an alloy it also counts how the atoms share the space.", "Our own script averages the atoms' charges, and gives any maximum of the density on a bond between two like atoms of a non-metal or metalloid to those atoms.", "Electrons between the atoms, as in an electride, count as an atom's unless the density has a maximum there.", "The remaining notes are on the crystal's structure and ground state.", "r²SCAN can give a metal moments that are too large, or that the real one lacks, and can choose the wrong order."], "caution": "The crystal's structure or ground state is in some doubt; see the notes after the results.", "values": {"mean_charges_e": {"Y": 0.42, "Sc": 0.09, "Mg": -0.17}, "mean_basin_volumes_Å3": {"Y": 28.3, "Sc": 25.3, "Mg": 23.4}, "electrons_outside_the_atoms_per_formula_unit": 0.19}, "structure": {"cell": {"a": 8.77, "c": 5.29}, "sites": [["Y", "2c", "1/3", "2/3", 0.25], ["Sc", "6h", 0.0262, 0.2273, 0.25], ["Mg", "6h", 0.471, 0.3827, 0.25]], "relaxed_in": "r²SCAN", "starting_structure": "a calculated one from the Alexandria database"}, "ground_state": {"method": "r²SCAN", "program": "our DFT code", "energy_above_hull_meV_per_atom": 64, "magnetic_order": "antiferromagnetic", "kind_of_order_is_decided_in_this_method": false}, "notes_on_the_results": {"notes": ["The density has maxima away from the nuclei, whose 0.19 electrons per formula unit belong to no atom.", "The remaining notes are on the crystal's structure and ground state.", "The magnetic order is undecided, since the lowest states are too close to rank with confidence.", "In its magnetic order, a distortion shifts atoms by up to 0.02 Å, which is averaged out in the structure that is given."]}, "run_times": {"this_property": ["Our DFT code, r²SCAN single point with Bader charges (28 atoms, 180 k-points, spin-polarised): 4.5 min on 16 vCPUs (AMD EPYC)."]}}